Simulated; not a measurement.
{"formula": "Cs4SrGe3Se9", "space_group": "R3", "property": "electric field gradients and quadrupole couplings", "method": {"name": "r²SCAN+rVV10", "program": "dft", "known_error": "In our tests on 74 crystals, 83 quadrupole couplings of various elements lay typically 10% from the measured ones, and within 25% four times in five, though small ones can be far off."}, "notes": ["The gradients are for atoms at rest. Vzz is the tensor's principal value of largest size. A coupling is the size of eQVzz/h, for the isotope's tabulated quadrupole moment Q (Stone, IAEA, INDC(NDS)-0833, 2021). A site's number counts its element's sites in the structure's order.", "The remaining notes are on the crystal's structure and ground state.", "The gap in r²SCAN+rVV10 is typically 20 to 30% too narrow, by our tests."], "caution": "Some of these results are doubtful; see the notes after them.", "structure": {"cell": {"a": 14.29, "c": 9.449}, "sites": [["Cs", "3a", 0, 0, 0], ["Cs", "9b", 0.0031, 0.4424, 0.3245], ["Sr", "3a", 0, 0, 0.4611], ["Ge", "9b", 0.0103, 0.5732, 0.9266], ["Se", "9b", 0.0169, 0.5937, 0.673], ["Se", "9b", 0.0459, 0.2033, 0.2899], ["Se", "9b", 0.1763, 0.1217, 0.6896]], "relaxed_in": "r²SCAN+rVV10", "starting_structure": "a guess, made by putting other elements into another crystal's structure, and relaxing or resizing it with learned potentials"}, "values": {"sites": {"Cs1": {"Vzz_1e21_V_per_m2": -5.92, "asymmetry": 0.0, "Vzz_axis": "along c", "isotope": "133Cs", "quadrupole_coupling_size_MHz": 0.491, "highest_NQR_line_MHz": 0.105}, "Cs2": {"Vzz_1e21_V_per_m2": 4.48, "asymmetry": 0.06, "Vzz_axis": "at 55° to its shortest bond (to Se)", "isotope": "133Cs", "quadrupole_coupling_size_MHz": 0.371, "highest_NQR_line_MHz": 0.08}, "Sr": {"Vzz_1e21_V_per_m2": -0.39, "asymmetry": 0.0, "isotope": "87Sr", "quadrupole_coupling_size_MHz": 2.87, "highest_NQR_line_MHz": 0.479}, "Ge": {"Vzz_1e21_V_per_m2": -5.69, "asymmetry": 0.96, "isotope": "73Ge", "quadrupole_coupling_size_MHz": 27.0, "highest_NQR_line_MHz": 4.14}, "Se1": {"Vzz_1e21_V_per_m2": -36.1, "asymmetry": 0.58}, "Se2": {"Vzz_1e21_V_per_m2": 37.9, "asymmetry": 0.06}, "Se3": {"Vzz_1e21_V_per_m2": 38.3, "asymmetry": 0.13}}}, "ground_state": {"method": "r²SCAN+rVV10", "program": "dft", "energy_above_hull_meV_per_atom": 0, "magnetic_order": "none"}, "notes_on_the_results": {"notes": ["Where the asymmetry is near 1, Vzz's sign and axis say little."]}, "run_times": {"this_property": ["r²SCAN+rVV10 single point with electric field gradients (17 atoms, 80 k-points): 22 s on 16 vCPUs (Intel Xeon)."]}}